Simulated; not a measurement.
{"material": "amorphous Be₀.₇Mg₀.₃O₀.₇₃N₀.₁₈ on InAs", "family": "amorphous insulators on silicon, germanium and other cubic channels", "design": {"channel": "InAs", "host": "Be", "guest": "Mg", "share": 0.3, "nitrogen": 0.2}, "what": "one cell of amorphous Be₀.₇Mg₀.₃O₀.₇₃N₀.₁₈", "formula": "Be54Mg23N14O56", "method": "Quenched from the melt with the learned potential PET-MAD, which also gave the vibrations, and relaxed with its cell in r²SCAN (our DFT code). The gap with vibrations is from one snapshot, so its difference from the gap at rest is noisy. A gap is at Γ. It passes over one filled level for every 20 anions, and up to as many empty ones that are spread over fewer than ten atoms. The optical permittivity is from r²SCAN in VASP.", "check_against_measurements": {"summary": "This method failed its check, against internal photoemission from one group on 12 channels and photoemission from seven groups on silicon. Between channels, a change in the insulator's conduction edge over the channel's valence edge was 0.68 eV off (root mean square), where 0.5 was allowed and predicting no change gives 0.70. A change of insulator was 0.69 eV off for electrons, against 0.64, and 0.87 for holes, against 0.92. Without silica, both were about twice as far off as predicting no change. Against internal photoemission, the conduction edges of insulators other than silica lay 0.5 eV too low on silicon, on average, and 0.5 eV too high on germanium. Barriers for holes were 0.7 eV too high on average, and Al₂O₃'s and HfO₂'s on silicon 0.9 to 2.3 eV too high. Nine of the alloy channels weren't compared, SiGe among them. The channel's gap, which the barrier for electrons subtracts, is unchecked, as are the density, the permittivity and the bonds.", "properties": {}}, "caveats": ["By our own rule, a cell is partly crystallised if its cations' strongest Bragg peak is over half a perfect crystal's. Glassy ones have 0.15 to 0.4 of it, and some lie between.", "The hybrid's gaps of these glasses can miss those of real films by about 2 eV either way. Silica's is 9.9 eV against a measured 8.9 (Afanas'ev and Stesmans, 2000)."], "quench_ps": 15.6, "partly_crystallised": false, "density_g_cm3": 2.439, "optical_permittivity_zz": 2.951, "gap_ev": {"r2scan": 3.705, "hse06": 4.647, "dielectric_dependent_pbe0": 6.149, "dielectric_dependent_pbe0_with_vibrations": 6.003}, "cations": {"Be": {"anions_around": 3.315, "median_bond_angstrom": 1.606}, "Mg": {"anions_around": 4.348, "median_bond_angstrom": 2.032}}, "largest_force_left_ev_angstrom": 0.043, "structure_from_learned_potential": {"lattice_angstrom": [[11.358, 0.0, 0.0], [0.0, 11.358, 0.0], [0.0, 0.0, 11.358]], "sites_fractional": [["Mg", 0.904, 0.3365, 0.6548], ["Be", 0.6634, 0.7226, 0.2387], ["O", 0.4043, 0.4656, 0.4079], ["O", 0.9622, 0.0325, 0.0389], ["O", 0.6846, 0.6294, 0.142], ["N", 0.7159, 0.0452, 0.1455], ["O", 0.4853, 0.6309, 0.961], ["Mg", 0.5019, 0.7932, 0.8787], ["O", 0.7741, 0.1652, 0.9662], ["Be", 0.4331, 0.9879, 0.9734], ["Be", 0.0034, 0.5018, 0.746], ["Be", 0.0624, 0.7527, 0.1312], ["O", 0.3821, 0.6804, 0.47], ["Be", 0.0976, 0.3301, 0.8523], ["Be", 0.4678, 0.7398, 0.5555], ["Be", 0.2695, 0.1388, 0.8195], ["O", 0.8211, 0.7583, 0.5376], ["Mg", 0.4217, 0.817, 0.358], ["O", 0.2476, 0.661, 0.9369], ["Mg", 0.1959, 0.8283, 0.9282], ["O", 0.9202, 0.7879, 0.7516], ["O", 0.3419, 0.2347, 0.2721], ["Mg", 0.1324, 0.402, 0.503], ["O", 0.8121, 0.6261, 0.9511], ["Be", 0.2549, 0.0166, 0.329], ["Be", 0.212, 0.3434, 0.6943], ["Mg", 0.127, 0.999, 0.7198], ["O", 0.5623, 0.0173, 0.6573], ["Be", 0.2181, 0.6695, 0.1672], ["Be", 0.7379, 0.9435, 0.231], ["Be", 0.2977, 0.231, 0.1379], ["O", 0.0366, 0.8032, 0.9999], ["O", 0.0105, 0.2373, 0.9115], ["Mg", 0.5409, 0.5732, 0.4226], ["Be", 0.5103, 0.9052, 0.6177], ["Be", 0.2533, 0.2206, 0.3762], ["Be", 0.6775, 0.395, 0.4827], ["Be", 0.7903, 0.4878, 0.8592], ["O", 0.8097, 0.358, 0.5088], ["Be", 0.5695, 0.7174, 0.699], ["O", 0.337, 0.6066, 0.1419], ["Be", 0.0999, 0.8697, 0.2764], ["Be", 0.8759, 0.267, 0.8961], ["Be", 0.8738, 0.7769, 0.2785], ["O", 0.5242, 0.8614, 0.4912], ["Be", 0.7152, 0.1605, 0.2812], ["Be", 0.6845, 0.0551, 0.6212], ["Be", 0.6728, 0.9391, 0.0342], ["N", 0.3428, 0.343, 0.0567], ["Mg", 0.0673, 0.1067, 0.1578], ["Be", 0.3218, 0.5694, 0.4354], ["O", 0.5418, 0.6989, 0.2955], ["Mg", 0.3711, 0.4115, 0.2476], ["O", 0.1953, 0.8353, 0.7518], ["Be", 0.689, 0.1895, 0.0862], ["Be", 0.4848, 0.3408, 0.0823], ["Be", 0.308, 0.833, 0.674], ["Be", 0.1195, 0.6719, 0.4406], ["N", 0.1464, 0.4301, 0.9647], ["O", 0.5939, 0.6627, 0.5742], ["Mg", 0.903, 0.8929, 0.6056], ["O", 0.528, 0.4347, 0.1684], ["O", 0.0655, 0.6009, 0.8167], ["N", 0.3626, 0.9563, 0.2647], ["Be", 0.8242, 0.2073, 0.4912], ["N", 0.559, 0.3396, 0.5444], ["Mg", 0.7893, 0.6699, 0.6916], ["O", 0.2832, 0.1043, 0.4497], ["Be", 0.0757, 0.3355, 0.2817], ["Be", 0.7964, 0.5898, 0.0804], ["O", 0.5806, 0.2158, 0.8223], ["O", 0.8517, 0.1658, 0.3514], ["O", 0.168, 0.0568, 0.8865], ["O", 0.8683, 0.5052, 0.1599], ["O", 0.6477, 0.4761, 0.834], ["Mg", 0.5129, 0.605, 0.1411], ["O", 0.9045, 0.6546, 0.3456], ["Mg", 0.6741, 0.787, 0.4533], ["O", 0.2402, 0.2818, 0.8202], ["Be", 0.9362, 0.8893, 0.0528], ["Be", 0.602, 0.2138, 0.4771], ["O", 0.2235, 0.1287, 0.0998], ["N", 0.2893, 0.0962, 0.6764], ["N", 0.793, 0.8728, 0.9856], ["Mg", 0.9541, 0.699, 0.8993], ["O", 0.1904, 0.5589, 0.4103], ["Be", 0.8848, 0.1154, 0.697], ["O", 0.7927, 0.0002, 0.6781], ["O", 0.9956, 0.2679, 0.1852], ["O", 0.9716, 0.8389, 0.2035], ["Mg", 0.978, 0.3957, 0.0528], ["O", 0.6846, 0.4859, 0.3789], ["N", 0.652, 0.7158, 0.8126], ["N", 0.075, 0.3895, 0.6963], ["Mg", 0.6088, 0.3557, 0.7185], ["O", 0.1171, 0.0105, 0.305], ["O", 0.5575, 0.2275, 0.0557], ["O", 0.1232, 0.7973, 0.3927], ["O", 0.0335, 0.6622, 0.546], ["Mg", 0.4618, 0.1037, 0.2735], ["O", 0.7506, 0.2704, 0.1899], ["Be", 0.7118, 0.194, 0.8476], ["O", 0.9332, 0.1737, 0.5765], ["Be", 0.9653, 0.5705, 0.2378], ["N", 0.2917, 0.3339, 0.5728], ["Be", 0.1587, 0.5621, 0.9098], ["Be", 0.5018, 0.19, 0.938], ["Mg", 0.0286, 0.1079, 0.4441], ["O", 0.2751, 0.8883, 0.5464], ["O", 0.852, 0.3941, 0.9357], ["O", 0.8128, 0.2328, 0.7649], ["O", 0.8643, 0.5132, 0.7311], ["Be", 0.7402, 0.7473, 0.9238], ["O", 0.1951, 0.8106, 0.1717], ["O", 0.5497, 0.9237, 0.9823], ["Mg", 0.4605, 0.1101, 0.7446], ["O", 0.7056, 0.1524, 0.5368], ["O", 0.0111, 0.4512, 0.3389], ["Be", 0.3542, 0.623, 0.0038], ["O", 0.1225, 0.2566, 0.389], ["Be", 0.2209, 0.4236, 0.0889], ["O", 0.1901, 0.4086, 0.2221], ["Be", 0.8258, 0.0579, 0.0424], ["O", 0.9716, 0.0471, 0.7877], ["Be", 0.131, 0.52, 0.2829], ["O", 0.3188, 0.9208, 0.0155], ["Be", 0.4202, 0.3745, 0.516], ["Be", 0.032, 0.0993, 0.9036], ["Be", 0.265, 0.0626, 0.9878], ["N", 0.446, 0.7982, 0.6968], ["N", 0.7441, 0.8262, 0.2923], ["N", 0.0875, 0.6175, 0.1823], ["Be", 0.3001, 0.9005, 0.1521], ["Mg", 0.8494, 0.9307, 0.827], ["N", 0.3907, 0.1074, 0.9108], ["Be", 0.2946, 0.0196, 0.5597], ["Be", 0.265, 0.3466, 0.9388], ["Be", 0.9223, 0.6957, 0.4761], ["O", 0.5956, 0.1721, 0.3466], ["Be", 0.8757, 0.2435, 0.2412], ["Be", 0.2897, 0.1968, 0.5792], ["Mg", 0.8551, 0.484, 0.3975], ["Be", 0.5937, 0.592, 0.8742], ["Be", 0.1471, 0.8813, 0.4948], ["Mg", 0.694, 0.4378, 0.2091], ["Mg", 0.0767, 0.7239, 0.6993], ["O", 0.0537, 0.9575, 0.5552]]}, "structure_after_r2scan": {"lattice_angstrom": [[11.39, 0.039, 0.172], [0.039, 11.462, 0.039], [0.172, 0.039, 11.151]], "sites_fractional": [["Mg", 0.9046, 0.3372, 0.6512], ["Be", 0.6602, 0.7215, 0.238], ["O", 0.4065, 0.4703, 0.4058], ["O", 0.9607, 0.0341, 0.0445], ["O", 0.6847, 0.6267, 0.1418], ["N", 0.7122, 0.0462, 0.1513], ["O", 0.4863, 0.6327, 0.9619], ["Mg", 0.5036, 0.7971, 0.8829], ["O", 0.7727, 0.165, 0.969], ["Be", 0.4337, 0.9905, 0.9743], ["Be", 0.0061, 0.5034, 0.74], ["Be", 0.0626, 0.7539, 0.133], ["O", 0.379, 0.6808, 0.4769], ["Be", 0.0982, 0.3324, 0.8463], ["Be", 0.4665, 0.74, 0.5587], ["Be", 0.2717, 0.1396, 0.8165], ["O", 0.8227, 0.7622, 0.5401], ["Mg", 0.4205, 0.8223, 0.3603], ["O", 0.2489, 0.6548, 0.9376], ["Mg", 0.2007, 0.8223, 0.9319], ["O", 0.9248, 0.7906, 0.7535], ["O", 0.3431, 0.2419, 0.2732], ["Mg", 0.1249, 0.4048, 0.4945], ["O", 0.8154, 0.627, 0.9493], ["Be", 0.2557, 0.0244, 0.3242], ["Be", 0.2096, 0.3358, 0.6799], ["Mg", 0.1305, 0.9977, 0.723], ["O", 0.5692, 0.0072, 0.6695], ["Be", 0.218, 0.67, 0.1672], ["Be", 0.7313, 0.9409, 0.234], ["Be", 0.2971, 0.2354, 0.1391], ["O", 0.0382, 0.8057, 0.0007], ["O", 0.0092, 0.2411, 0.9108], ["Mg", 0.5402, 0.576, 0.4236], ["Be", 0.5102, 0.9035, 0.6234], ["Be", 0.2555, 0.2342, 0.389], ["Be", 0.6723, 0.391, 0.4804], ["Be", 0.7915, 0.4873, 0.8569], ["O", 0.8039, 0.3552, 0.5078], ["Be", 0.5712, 0.717, 0.701], ["O", 0.3367, 0.604, 0.1461], ["Be", 0.1006, 0.8709, 0.2778], ["Be", 0.874, 0.2683, 0.8963], ["Be", 0.8719, 0.7757, 0.2811], ["O", 0.5227, 0.8625, 0.4934], ["Be", 0.7129, 0.1543, 0.2845], ["Be", 0.6879, 0.0513, 0.6278], ["Be", 0.6729, 0.9407, 0.0371], ["N", 0.3435, 0.3452, 0.049], ["Mg", 0.0664, 0.1093, 0.161], ["Be", 0.3222, 0.5723, 0.435], ["O", 0.5364, 0.7, 0.2932], ["Mg", 0.3665, 0.4188, 0.2437], ["O", 0.1946, 0.8343, 0.7543], ["Be", 0.6847, 0.1875, 0.0902], ["Be", 0.4833, 0.3402, 0.0807], ["Be", 0.3091, 0.8321, 0.6757], ["Be", 0.1194, 0.6707, 0.4387], ["N", 0.1453, 0.4272, 0.9589], ["O", 0.5929, 0.6637, 0.5728], ["Mg", 0.9065, 0.8937, 0.6049], ["O", 0.527, 0.4347, 0.1632], ["O", 0.0674, 0.6001, 0.8138], ["N", 0.3645, 0.9601, 0.26], ["Be", 0.8215, 0.205, 0.492], ["N", 0.5533, 0.3358, 0.5455], ["Mg", 0.7965, 0.6731, 0.6973], ["O", 0.2794, 0.1024, 0.4476], ["Be", 0.0726, 0.3346, 0.2801], ["Be", 0.7984, 0.5878, 0.0804], ["O", 0.582, 0.2175, 0.8251], ["O", 0.8464, 0.1611, 0.3512], ["O", 0.1685, 0.0628, 0.8874], ["O", 0.87, 0.5046, 0.1614], ["O", 0.6499, 0.4789, 0.8327], ["Mg", 0.5129, 0.6051, 0.1416], ["O", 0.9011, 0.6532, 0.3471], ["Mg", 0.6747, 0.7892, 0.4591], ["O", 0.2421, 0.2814, 0.8094], ["Be", 0.9367, 0.8908, 0.0582], ["Be", 0.5993, 0.2096, 0.4821], ["O", 0.2234, 0.1336, 0.1024], ["N", 0.2979, 0.0912, 0.6746], ["N", 0.7942, 0.8718, 0.9914], ["Mg", 0.9582, 0.7008, 0.9024], ["O", 0.1927, 0.56, 0.4053], ["Be", 0.8873, 0.1166, 0.6978], ["O", 0.7985, 0.0023, 0.6819], ["O", 0.9916, 0.2694, 0.1856], ["O", 0.9718, 0.8402, 0.2084], ["Mg", 0.9771, 0.3911, 0.0491], ["O", 0.6806, 0.4837, 0.3775], ["N", 0.6548, 0.7189, 0.8141], ["N", 0.0761, 0.3891, 0.6896], ["Mg", 0.6123, 0.3559, 0.7186], ["O", 0.1176, 0.0095, 0.3044], ["O", 0.5512, 0.2212, 0.0638], ["O", 0.1235, 0.797, 0.3951], ["O", 0.0314, 0.6568, 0.5466], ["Mg", 0.4641, 0.1096, 0.2626], ["O", 0.747, 0.2688, 0.191], ["Be", 0.7119, 0.195, 0.85], ["O", 0.9322, 0.1747, 0.5741], ["Be", 0.9648, 0.5713, 0.2375], ["N", 0.2853, 0.3209, 0.548], ["Be", 0.1598, 0.5594, 0.9066], ["Be", 0.4996, 0.1895, 0.9413], ["Mg", 0.034, 0.1084, 0.4451], ["O", 0.2776, 0.8861, 0.5446], ["O", 0.8477, 0.394, 0.9375], ["O", 0.8138, 0.2352, 0.7658], ["O", 0.8676, 0.5138, 0.7278], ["Be", 0.7419, 0.7482, 0.927], ["O", 0.1968, 0.8104, 0.1705], ["O", 0.5513, 0.9284, 0.9843], ["Mg", 0.466, 0.1124, 0.7431], ["O", 0.703, 0.1516, 0.5439], ["O", 0.011, 0.4523, 0.3423], ["Be", 0.3554, 0.6187, 0.0048], ["O", 0.1185, 0.2551, 0.3854], ["Be", 0.2188, 0.4198, 0.0821], ["O", 0.1864, 0.4075, 0.2176], ["Be", 0.8252, 0.0603, 0.0479], ["O", 0.9744, 0.0511, 0.7897], ["Be", 0.1301, 0.5197, 0.2796], ["O", 0.3196, 0.9203, 0.0113], ["Be", 0.4188, 0.371, 0.5065], ["Be", 0.0331, 0.1045, 0.9041], ["Be", 0.2646, 0.066, 0.9882], ["N", 0.4451, 0.7957, 0.7021], ["N", 0.7407, 0.8221, 0.2924], ["N", 0.0871, 0.6197, 0.1822], ["Be", 0.3017, 0.9005, 0.1508], ["Mg", 0.8549, 0.9331, 0.8318], ["N", 0.3904, 0.1092, 0.9111], ["Be", 0.2988, 0.0152, 0.5558], ["Be", 0.2657, 0.3451, 0.9298], ["Be", 0.9217, 0.6937, 0.4779], ["O", 0.5923, 0.1648, 0.3522], ["Be", 0.8708, 0.2419, 0.2416], ["Be", 0.2936, 0.1865, 0.5714], ["Mg", 0.8502, 0.4833, 0.396], ["Be", 0.5968, 0.5946, 0.8748], ["Be", 0.1511, 0.8829, 0.4935], ["Mg", 0.6908, 0.435, 0.2061], ["Mg", 0.0796, 0.7252, 0.6966], ["O", 0.0583, 0.9591, 0.5574]]}, "run_times": ["r²SCAN and HSE06 on the channel's crystal in our DFT code (8 atoms): 52 s on 16 vCPUs (AMD EPYC).", "melt, quench and vibrations of the glass with PET-MAD, 6 runs (147 atoms): 3,899 to 4,101 s each on 4 vCPUs (AMD EPYC).", "r²SCAN relaxation of the glass in our DFT code, 6 runs (147 atoms): 151 to 404 s each on 16 vCPUs (AMD EPYC, Intel Xeon).", "levels of the glass in our DFT code, once with HSE06 and twice with dielectric-dependent PBE0, 6 runs (147 atoms): 211 to 841 s each on 16 vCPUs (AMD EPYC, Intel Xeon).", "melt and quench of the insulator on the channel with PET-MAD, 10 runs (328 atoms): 1,598 to 2,712 s each on 16 vCPUs (AMD EPYC).", "r²SCAN relaxation of the stack in our DFT code, 10 runs (328 atoms): 395 to 664 s each on 16 vCPUs (AMD EPYC, Intel Xeon)."]}